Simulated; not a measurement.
{"formula": "BiSbAs", "space_group": "C2/m", "property": "Mössbauer parameters", "of": {"nucleus": "121Sb"}, "method": {"name": "r²SCAN+rVV10", "program": "dft", "known_error": "In our tests its isomer shifts missed 16 measured ones by 0.5 mm/s on average, and its quadrupole couplings missed 83 measured ones of various elements, three of them Sb's, by 10% in the median."}, "notes": ["The parameters are for atoms at rest. Velocities are for the γ ray of 37.13 keV. The coupling is eQVzz, for the ground level's tabulated quadrupole moment Q of −543 mb (Stone, IAEA, INDC(NDS)-0833, 2021).", "The isomer shift is against InSb, from the density at the nucleus by a straight line that is fitted to the measured shifts of 16 sites. In our tests that line put InSb itself at +0.47 mm/s, and not at zero. How well it ranks similar crystals hasn't been tested.", "Spin–orbit coupling is left out, which can move the gradients at and beside Bi and Sb. In our tests it moved some heavy elements' by next to nothing, and Bi's in Bi₂Se₃ by over half.", "Where the asymmetry is near 1, the signs and Vzz's axis say little."], "structure": {"cell": {"a": 18.969, "b": 4.214, "c": 4.475, "beta": 96.88}, "sites": [["Bi", "4i", 0.0813, 0, 0.0649], ["Sb", "4i", 0.2594, 0, 0.285], ["As", "4i", 0.402, 0, 0.3415]], "relaxed_in": "r²SCAN+rVV10", "starting_structure": "a calculated one from the Alexandria database"}, "values": {"sites": {"Sb": {"isomer_shift_mm_per_s": -2.34, "quadrupole_coupling_mm_per_s": -2.78, "Vzz_1e21_V_per_m2": 6.33, "asymmetry": 0.95, "Vzz_axis": "at 29° to its shortest bond (to As)"}}}, "ground_state": {"method": "r²SCAN+rVV10", "program": "dft", "energy_above_hull_meV_per_atom": 37, "magnetic_order": "none"}, "notes_on_the_results": {"notes": ["By Löwdin's projections, Sb's valence shell holds 1.75 s and 3.14 p electrons, of which the p orbital along the axis of Vzz holds 0.98 electrons, and the two across it 1.08 each on average. These counts move charge from anions to cations, so they compare only between sites with like neighbours, and to about 0.03 electron. In our tests an imbalance of under 0.2 electron followed the gradient poorly. In a few test crystals an s electron was worth about −19 mm/s of shift, and a p electron +1.", "The remaining notes are on the crystal's structure and ground state.", "Spin–orbit coupling takes the ground state's density of states at the Fermi level from 0.11 to 0.08 per eV per atom."]}, "run_times": {"this_property": ["r²SCAN+rVV10 single point with electric field gradients, 2 runs (6 atoms): 13 s (1,050 k-points) and 36 s (2,500 k-points) on 16 vCPUs (Intel Xeon).", "r²SCAN+rVV10 single point (6 atoms, 512 k-points): 10 s on 16 vCPUs (Intel Xeon).", "Together these used 16 vCPU-minutes."]}}